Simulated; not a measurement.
{"material": "GaN with Ca on 8.33% of the cation sites and Si on 8.33% of the cation sites, as a (0001) film at 0% biaxial strain", "series": ["GaN with 4 X on cation sites and 4 Si on cation sites, in a cell of 48 formula units, as a film at 0% strain: the element X changes", "GaN with 4 Ca on cation sites and 4 X on cation sites, in a cell of 48 formula units, as a film at 0% strain: the element X changes", "GaN with n Ca on cation sites and n Si on cation sites, in a cell of 48 formula units, as a film at 0% strain: the number n changes", "GaN with 4 Ca on cation sites and 4 Si on cation sites, in a cell of 48 formula units, as a film: the strain changes"], "method": "Plane-wave PAW DFT in our DFT code, with static nuclei, in a neutral periodic cell of 48 formula units, Ga40Ca4Si4N48. Structures were searched with the learned potential PET-MAD, which also proposed the steps, and relaxed on r²SCAN+rVV10's forces at the k-point (¼, ¼, ¼). Values in r²SCAN, PBEsol and LDA are each relaxed again in that functional, on its own lattice, and HSE06's are single points on the r²SCAN+rVV10 structures. Energies, gaps and charges are taken on four k-points that include Γ, after a search for lower electronic states, which also tries spin in the main method, and in the others if the gap is narrow. A gap is between the last filled and the first empty level there, a defect's included. The smooth cutoff is centred at 570 eV, or 510 eV in HSE06. The film is a bulk cell with no surfaces, whose plane is held at this strain from the same composition's stress-free wurtzite phase (positive is tensile). Its height is free. The cations are in one fixed quasi-random arrangement. Coordinations are Hoppe's effective ones, with their weighted bond lengths. The layered structure is the wurtzite's own cell, relaxed with each column's mean buckling held at zero, so it needn't be a minimum. Two cells' levels are lined up by the mean electrostatic potential at their N atoms. There is no vibrational, surface or interface energy.", "known_errors": ["The checks against measurements give mean differences, for r²SCAN+rVV10 unless another method is named. Our marks were set beforehand. A value's is in brackets, and changes between compositions or stresses have to be within 50% of their size, with 80% going the right way.", "The lattice constant a, against AlScN and GaScN films: 0.8% off on 13 values (mark 1%); the changes are 31% off; 9 of 9 go the right way. This met our marks.", "The ratio c/a, against AlScN, AlBN, GaScN and ZnMgO films: 0.9% off on 20 values (mark 1.5%); the changes are 33% off; 12 of 12 go the right way. This met our marks.", "The HSE06 gap, against AlScN, AlBN, AlYN and ZnMgO films: 12% off on 13 values (mark 10%); the changes are 39% off; 7 of 8 go the right way. This missed our marks.", "The dopant's share past which rock salt is lower than wurtzite, against where it first appears in films: 33% off on 4 values (mark 25%). This missed our marks. It's 49% against 35 to 40% in AlScN, 37% against 58% in ZnMgO, and 19% against 30% in AlCrN.", "Other dopants weren't checked, nor the effects of vacancies or strain.", "VASP's r²SCAN+rVV10 differs by 1% on 7 energies (of 339 meV per formula unit on average).", "In undoped crystals, on 33 energies (of 350 meV per formula unit on average), the differences from the RPA are 3% for r²SCAN+rVV10, 5% for r²SCAN, 9% for PBEsol, 6% for LDA and 4% for HSE06.", "A doped cell's stress-free phases are searched twice, the second time harder. So a lower form may remain.", "Another quasi-random arrangement of the dopants changed 36 energies between phases by 5% on average, and 27 meV per formula unit at most."], "energy_over_the_wurtzite_phase_meV_per_formula_unit": {"layered hexagonal (held flat)": {"r²SCAN+rVV10": 547.3, "r²SCAN": 540.5, "PBEsol": 515.4, "LDA": 536.4, "HSE06": 552.4, "methods_agree_on_the_sign": "yes"}}, "lowest_of_these": {"r²SCAN+rVV10": "wurtzite", "r²SCAN": "wurtzite", "PBEsol": "wurtzite", "LDA": "wurtzite", "HSE06": "wurtzite"}, "changes": {"from": "GaN with Ca on 8.33% of the cation sites and Si on 8.33% of the cation sites, stress-free", "the layered hexagonal (held flat) phase's energy over the wurtzite phase's, in meV per formula unit": {"r²SCAN+rVV10": 118.2, "r²SCAN": 102.5, "PBEsol": 118.0, "LDA": 127.2, "HSE06": 116.6, "methods_agree_on_the_sign": "yes"}, "the wurtzite phase's gap, in eV": {"r²SCAN+rVV10": 0.0, "r²SCAN": 0.0, "PBEsol": 0.0, "LDA": 0.0, "HSE06": 0.0, "methods_agree_on_the_sign": "too close to tell"}, "the wurtzite phase's last filled and first empty levels, in eV": {"HSE06": [0.0, 0.0]}}, "phases": {"wurtzite": {"search": "PET-MAD relaxed 17 starts, of which 17 kept this phase, and r²SCAN+rVV10 refined 1.", "r²SCAN+rVV10": {"a_A": 3.201, "c_A": 5.211, "c_over_a": 1.628, "mean_u": 0.3769, "least_and_most_buckling_of_a_column_A": [0.47, 0.77], "volume_per_cation_site_A3": 23.12, "by_element": {"Ga": {"coordination": 3.9, "bond_A": 1.944, "bader_charge_e": 1.66}, "Ca": {"coordination": 4.0, "bond_A": 2.232, "bader_charge_e": 1.44}, "Si": {"coordination": 3.9, "bond_A": 1.79, "bader_charge_e": 3.12}, "N": {"coordination": 3.7, "bond_A": 1.928, "bader_charge_e": -1.76}}, "mean_stress_in_the_plane_GPa": 0.0}, "r²SCAN": {"a_A": 3.208, "c_A": 5.221}, "PBEsol": {"a_A": 3.206, "c_A": 5.219}, "LDA": {"a_A": 3.176, "c_A": 5.173}, "gap_eV": {"r²SCAN+rVV10": 2.02, "r²SCAN": 2.02, "PBEsol": 1.56, "LDA": 1.78, "HSE06": 2.94}}, "layered hexagonal (held flat)": {"r²SCAN+rVV10": {"a_A": 3.201, "c_A": 5.051, "c_over_a": 1.578, "mean_u": 0.5, "least_and_most_buckling_of_a_column_A": [0.0, 0.0], "volume_per_cation_site_A3": 22.41, "by_element": {"Ga": {"coordination": 3.2, "bond_A": 1.861, "bader_charge_e": 1.68}, "Ca": {"coordination": 4.2, "bond_A": 2.177, "bader_charge_e": 1.39}, "Si": {"coordination": 3.5, "bond_A": 1.745, "bader_charge_e": 3.12}, "N": {"coordination": 3.1, "bond_A": 1.853, "bader_charge_e": -1.77}}, "mean_stress_in_the_plane_GPa": -17.8}, "r²SCAN": {"a_A": 3.208, "c_A": 5.132}, "PBEsol": {"a_A": 3.206, "c_A": 5.039}, "LDA": {"a_A": 3.176, "c_A": 4.978}, "gap_eV": {"r²SCAN+rVV10": 2.04, "r²SCAN": 1.97, "PBEsol": 1.58, "LDA": 1.83, "HSE06": 2.87}, "last_filled_and_first_empty_levels'_shifts_from_the_wurtzite_phase_eV": {"HSE06": [0.16, 0.1]}}}, "r²SCAN+rVV10_structure_of_the_wurtzite_phase": {"cell_A": [[9.603, 0.0, 0.0], [0.0, 11.088, 0.0], [0.0, 0.0, 10.422]], "fractional_positions": {"Ga": "0.9993 0.9986 0.0000; 0.1658 0.2488 0.9960; 0.9998 0.1684 0.2491; 0.1624 0.4138 0.2520; 0.0003 0.9996 0.5007; 0.1673 0.2537 0.5008; 0.9971 0.1682 0.7492; 0.1671 0.4146 0.7425; 0.0027 0.4986 0.9967; 0.1684 0.7493 0.0054; 0.9973 0.6629 0.2532; 0.1656 0.9161 0.2497; 0.9998 0.5010 0.5017; 0.1559 0.7506 0.4991; 0.9990 0.6673 0.7502; 0.1600 0.9170 0.7562; 0.3327 0.9956 0.9965; 0.4998 0.2560 0.0041; 0.3319 0.1692 0.2457; 0.4985 0.4175 0.2498; 0.4953 0.2516 0.4969; 0.3330 0.1599 0.7536; 0.3287 0.5010 0.0103; 0.4981 0.7420 0.0038; 0.5055 0.9196 0.2523; 0.5094 0.7481 0.4948; 0.5005 0.9128 0.7523; 0.8321 0.2587 0.9959; 0.6660 0.1685 0.2549; 0.6678 0.9985 0.5043; 0.8340 0.2490 0.4979; 0.6665 0.1693 0.7434; 0.8360 0.4194 0.7471; 0.6698 0.5022 0.0021; 0.8349 0.7473 0.9975; 0.8304 0.9191 0.2568; 0.6691 0.5018 0.4961; 0.8349 0.7513 0.5012; 0.6733 0.6688 0.7460; 0.8399 0.9141 0.7479", "Ca": "0.3337 0.0041 0.5024; 0.5017 0.4110 0.7542; 0.3332 0.6702 0.7497; 0.6681 0.0061 0.9864", "Si": "0.3338 0.6598 0.2547; 0.3282 0.4973 0.4935; 0.8356 0.4183 0.2515; 0.6701 0.6631 0.2540", "N": "0.9965 0.0003 0.1883; 0.1637 0.2524 0.1836; 0.0011 0.1690 0.4361; 0.1716 0.4251 0.4366; 0.9998 0.0054 0.6875; 0.1655 0.2470 0.6889; 0.9958 0.1679 0.9393; 0.1691 0.4160 0.9360; 0.9872 0.4930 0.1924; 0.1798 0.7382 0.2000; 0.9946 0.6621 0.4364; 0.1471 0.9062 0.4283; 0.0018 0.4996 0.6873; 0.1442 0.7611 0.6798; 0.0037 0.6634 0.9437; 0.1635 0.9143 0.9473; 0.3349 0.9975 0.1897; 0.5021 0.2526 0.1921; 0.3291 0.1921 0.4242; 0.4896 0.4283 0.4394; 0.3294 0.9935 0.7156; 0.4953 0.2253 0.6751; 0.3351 0.1678 0.9438; 0.4980 0.4253 0.9739; 0.3276 0.5087 0.2021; 0.5029 0.7258 0.2033; 0.3327 0.6528 0.4283; 0.5193 0.9051 0.4310; 0.3166 0.4909 0.6534; 0.5241 0.7567 0.6739; 0.3302 0.6626 0.9644; 0.4824 0.8981 0.9378; 0.6699 0.0039 0.2017; 0.8310 0.2684 0.1919; 0.6664 0.1694 0.4405; 0.8351 0.4157 0.4216; 0.6713 0.9995 0.6955; 0.8347 0.2546 0.6833; 0.6649 0.1996 0.9253; 0.8358 0.4238 0.9367; 0.6840 0.5067 0.2021; 0.8185 0.7430 0.1935; 0.6733 0.6634 0.4214; 0.8341 0.9169 0.4430; 0.6874 0.5096 0.6754; 0.8369 0.7496 0.6862; 0.6674 0.6653 0.9387; 0.8556 0.9028 0.9304"}}, "run_times": ["one phase's search with PET-MAD, and its r²SCAN+rVV10 relaxations in our DFT code, 2 runs (96 atoms): 148 to 157 s each on 8 vCPUs (AMD EPYC).", "one phase's r²SCAN+rVV10 relaxations in our DFT code as a clamped film, with starts and steps from PET-MAD (96 atoms): 146 s on 8 vCPUs (Intel Xeon).", "one route's r²SCAN+rVV10 relaxations and elastic bands in our DFT code, with starts and steps from PET-MAD (96 atoms): 1,145 s on 8 vCPUs (AMD EPYC 9755).", "r²SCAN+rVV10 single points in our DFT code, with a search for lower electronic states and Bader charges (96 atoms): 437 s on 8 vCPUs (AMD EPYC 9755).", "the phases, bands and saddle relaxed again in r²SCAN, in our DFT code, with steps from PET-MAD (96 atoms): 889 s on 8 vCPUs (AMD EPYC 9755).", "r²SCAN single points in our DFT code, with a search for lower electronic states (96 atoms): 117 s on 8 vCPUs (AMD EPYC 9755).", "the phases, bands and saddle relaxed again in PBEsol, in our DFT code, with steps from PET-MAD (96 atoms): 618 s on 8 vCPUs (AMD EPYC 9755).", "PBEsol single points in our DFT code, with a search for lower electronic states (96 atoms): 82 s on 8 vCPUs (AMD EPYC 9755).", "the phases, bands and saddle relaxed again in LDA, in our DFT code, with steps from PET-MAD (96 atoms): 547 s on 8 vCPUs (AMD EPYC 9755).", "LDA single points in our DFT code, with a search for lower electronic states (96 atoms): 81 s on 8 vCPUs (AMD EPYC 9755).", "HSE06 single points in our DFT code, with a search for lower electronic states (96 atoms): 45 s on one H100."]}